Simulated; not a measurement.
{"formula": "Cu2MnAl", "space_group": "Fm-3m", "property": "relaxed structure and ground state", "method": {"name": "PBEsol", "program": "VASP 6.6.1", "in_general": "The crystal is relaxed with density functional theory in VASP, a plane-wave PAW code, using PBEsol, a GGA functional, with spin. DFT starts from a learned potential's guess (PET-MAD or PET-OMat) where that lies near the starting structure, and from the starting structure too where the guess goes far. A few collinear magnetic orders are tried wherever a moment survives, and the relaxation keeps the starting symmetry unless such an order lowers it. All this is at 0 K, for perfectly ordered crystals, without zero-point energy, spin–orbit coupling, a Hubbard U or long-range dispersion forces. VASP gives the energies, forces and stresses, and our own optimiser moves the atoms and the cell, with the stress corrected for the finite cutoff."}, "values": {"volume_Å3_per_atom": 12.48, "density_g_per_cm3": 6.95, "formation_energy_eV_per_atom": -0.08, "band_gap_eV": 0.0, "magnetic_order": "ferromagnetic", "net_spin_moment_μB_per_formula_unit": 3.42, "largest_atomic_spin_moment_μB": 3.24}, "structure": {"cell": {"a": 5.845}, "sites": [["Cu", "8c", 0.25, 0.25, 0.25], ["Mn", "4a", 0, 0, 0], ["Al", "4b", 0.5, 0.5, 0.5]], "relaxed_in": "PBEsol", "starting_structure": "a measured one from the Crystallography Open Database", "before_relaxation": {"space_group": "Fm-3m", "cell": {"a": 5.95}, "sites": [["Cu", "8c", 0.25, 0.25, 0.25], ["Mn", "4a", 0, 0, 0], ["Al", "4b", 0.5, 0.5, 0.5]]}}, "measured": ["Measured at an unlisted temperature: a = 5.950 Å (Wyckoff, The Structure of Crystals, second edition, 1931; COD 5910083). Cells that old were often given in kX units, and so may be 0.2% too short. The relaxed volume is 5.2% smaller."], "notes_on_the_results": {"notes": ["Relaxed Cu₂MnAl: space group Fm-3m, 4 atoms in the primitive cell, 12.48 Å³ per atom, 6.95 g/cm³", "Neighbours: Cu has 4 Al at 2.53 Å, 4 Mn at 2.53 Å and 6 Cu at 2.92 Å. Mn has 8 Cu at 2.53 Å and 6 Al at 2.92 Å. Al has 8 Cu at 2.53 Å and 6 Mn at 2.92 Å.", "Formation energy: −0.080 eV per atom, from fcc Cu (space group Fm-3m), α-Mn (space group I-43m, taken as ferrimagnetic, unlike the real metal) and fcc Al (space group Fm-3m).", "Magnetism: ferromagnetic, with a net moment of 3.42 μB per formula unit (μ₀M = 0.799 T). The moments within atomic spheres, whose radii are about 0.4 of each atom's shortest bond and so grow with it, are Cu 0.05, Mn 3.24, Al −0.05 μB.", "This is the lowest state found from five collinear starts. On the structure relaxed from parallel spins, rougher runs with fewer k-points give the states these energies in meV per Mn, by the share of Mn–Mn pairs that are opposed: parallel, 0; 1/3 at 4.13 Å and 1/3 at 5.84 Å, +64; 2/3 at 4.13 Å and none at 5.84 Å, +143; half at 4.13 Å and all at 5.84 Å, +204. With each relaxed and with the full k-points, the best other state of short period lies 121 meV per Mn higher. An order that turns over less often, as with two layers up and two down, or unevenly, as with one spin in four, lies closer to parallel spins, at +64 meV per Mn in the rougher runs, but isn't counted as the best other state. The list leaves out further states, from +227 up.", "Band gap (PBEsol): none, so it is a metal. The density of states at the Fermi level, averaged over about 0.1 eV, is 0.33 per eV per atom. Its spin polarisation is 1%, in favour of the majority spin."]}, "run_times": {"this_calculation": ["VASP, PBEsol single point, 5 runs (spin-polarised): from 15 s (4 atoms, 5×5×5 k-mesh, light settings) to 81 s (8 atoms, 490 k-points) on 16 vCPUs, summing to 3.3 min.", "VASP, PBEsol single point, 2 runs (16 atoms, 128 k-points, spin-polarised, light settings): 59 to 70 s each on 32 vCPUs (AMD EPYC).", "The learned potential PET-OMat, finite-difference Hessian to precondition DFT's relaxation, 3 runs: from 9 s to 12 s (both of those: 4 atoms) on 4 vCPUs (Intel Xeon), summing to 30 s.", "VASP, PBEsol relaxation, 3 runs (spin-polarised): from 41 s (4 atoms, 7×7×7 k-mesh, 3 steps) to 2.4 min (8 atoms, 245 k-points, 5 steps) on 16 vCPUs (Intel Xeon), summing to 4.3 min.", "VASP, PBEsol single point with band energies (4 atoms, 13×13×13 k-mesh, bands at 96 k-points, spin-polarised): 47 s on 16 vCPUs (AMD EPYC).", "Together these used 3.4 vCPU-hours."]}}